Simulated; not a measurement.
{"formula": "BaSrAg2P2", "space_group": "P-3m1", "property": "band gap", "method": {"name": "HSE06, without phonons or spin–orbit coupling, but for the values that name the coupling", "program": "dft", "known_error": "In our tests on 80 compounds of Cu or Ag, HSE06 missed the measured gap by 0.35 eV on average, and was usually too narrow."}, "structure": {"cell": {"a": 4.438, "c": 8.541}, "sites": [["Ba", "1a", 0, 0, 0], ["Sr", "1b", 0, 0, 0.5], ["Ag", "2d", "1/3", "2/3", 0.2654], ["P", "2d", "1/3", "2/3", 0.739]], "relaxed_in": "r²SCAN+rVV10", "starting_structure": "a calculated one from the Open Quantum Materials Database"}, "values": {"band_gap_eV": 0.73, "gap_type": "indirect", "valence_top_at": "Γ", "conduction_bottom_at": "L", "least_direct_gap_eV": 1.08, "least_direct_gap_at": "Γ", "band_gap_with_spin_orbit_eV": 0.71}, "ground_state": {"method": "r²SCAN+rVV10", "program": "dft", "energy_above_hull_meV_per_atom": 0, "band_gap_eV": 0.37, "magnetic_order": "none"}, "notes_on_the_results": {"notes": ["The gap with spin–orbit coupling is HSE06's, less the 0.02 eV that the coupling takes from the gap in r²SCAN on this structure."]}, "run_times": {"this_property": ["HSE06 single point with band energies (6 atoms, 144 k-points, bands at 1 k-point): 19 s on 16 vCPUs (AMD EPYC).", "r²SCAN single point, 2 runs (6 atoms): 3 s (75 k-points) and 7 s (375 k-points) on 4 vCPUs.", "r²SCAN single point with band energies, 2 runs (6 atoms, 196 k-points): 7 s (bands at 38 k-points) and 12 s (bands at 118 k-points) on 4 vCPUs (Intel Xeon).", "r²SCAN+SOC single point with band energies (6 atoms, 144 k-points, with a search for the band edges): 29 s on 16 vCPUs (AMD EPYC).", "Together these used 15 vCPU-minutes.", "Of these, the runs added for a study of the band edges with spin–orbit coupling used 9.7 vCPU-minutes."]}}